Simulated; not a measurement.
{"formula": "C13H18O3", "space_group": "P2_1", "property": "spin–orbit splittings at the band edges", "method": {"name": "r²SCAN with spin–orbit coupling", "program": "dft", "known_error": "In our tests on 11 semiconductors with no atom heavier than tellurium, r²SCAN's split-off energies were typically 5% under the measured ones (in Carrier and Wei, arXiv:cond-mat/0403409), while its gaps are usually too narrow, and its spin splittings have had only one test against measurement (Sakano et al., arXiv:1205.3005)."}, "notes": ["The bands, and so the gap, were made self-consistent with spin–orbit coupling, with no atom moved.", "Coordinates of k are in the reciprocal axes of the conventional cell.", "The remaining notes are on the crystal's structure and ground state.", "In a crystal of molecules, the gap in r²SCAN+rVV10 was typically 35 to 45% narrower than by G₀W₀ in our tests."], "structure": {"cell": {"a": 7.696, "b": 7.629, "c": 9.487, "beta": 97.15}, "sites": [["C", "2a", 0.0072, 0.0012, 0.3614], ["C", "2a", 0.0177, 0.3514, 0.8797], ["C", "2a", 0.0953, 0.4479, 0.7786], ["C", "2a", 0.1185, 0.3065, 0.0074], ["C", "2a", 0.1688, 0.7882, 0.1498], ["C", "2a", 0.1684, 0.886, 0.3992], ["C", "2a", 0.2495, 0.9945, 0.7793], ["C", "2a", 0.2702, 0.5, 0.8082], ["C", "2a", 0.2742, 0.8828, 0.2735], ["C", "2a", 0.2764, 0.9474, 0.5353], ["C", "2a", 0.2931, 0.3557, 0.0347], ["C", "2a", 0.3695, 0.4543, 0.9352], ["C", "2a", 0.4142, 0.4285, 0.4153], ["H", "2a", 0.0282, 0.7593, 0.6482], ["H", "2a", 0.0786, 0.4907, 0.5549], ["H", "2a", 0.0599, 0.2306, 0.0861], ["H", "2a", 0.1237, 0.7522, 0.4184], ["H", "2a", 0.1493, 0.9938, 0.8508], ["H", "2a", 0.1661, 0.6474, 0.1739], ["H", "2a", 0.2324, 0.7973, 0.0531], ["H", "2a", 0.3013, 0.1276, 0.7733], ["H", "2a", 0.302, 0.0178, 0.2439], ["H", "2a", 0.3211, 0.0832, 0.5262], ["H", "2a", 0.3286, 0.5774, 0.7301], ["H", "2a", 0.3548, 0.9043, 0.8186], ["H", "2a", 0.3113, 0.3319, 0.3888], ["H", "2a", 0.3687, 0.3179, 0.1342], ["H", "2a", 0.3999, 0.8176, 0.3023], ["H", "2a", 0.3943, 0.4956, 0.5139], ["H", "2a", 0.4092, 0.5266, 0.3306], ["H", "2a", 0.5052, 0.4954, 0.9562], ["O", "2a", 0.0697, 0.177, 0.3548], ["O", "2a", 0.1666, 0.9392, 0.6441], ["O", "2a", 0.4227, 0.8373, 0.5695]], "relaxed_in": "r²SCAN+rVV10", "starting_structure": "a measured one from the Crystallography Open Database"}, "values": {"r²SCAN_gap_without_the_coupling_eV": 4.64, "r²SCAN_gap_with_the_coupling_eV": 4.64, "valence_top_at": "Γ", "conduction_bottom_at": "near k = (0.33, 0, 0)", "valence_spin_splitting_meV": 0, "valence_spin_splitting_coefficient_α_eV_Å": "under 0.05", "conduction_spin_splitting_meV": 0}, "ground_state": {"method": "r²SCAN+rVV10", "program": "dft", "energy_above_hull_meV_per_atom": 161, "magnetic_order": "none"}, "notes_on_the_results": {"notes": ["Without the coupling, neither edge is a threefold level that lies clear of the other bands, so no split-off energy is given.", "Spins at the valence edge: the band's two branches lie within 1 meV of each other. Near Γ they have no splitting that is linear in k, or one with a coefficient under 0.05 eV Å.", "Spins at the conduction edge: the band's two branches lie within 1 meV of each other. The edge lies 0.137 Å⁻¹ from the zone-boundary point k = (0.5, 0, 0), where time reversal makes them meet, and 3.1 meV lower than the band there. That is more than the splitting, so the edge has been moved by something else, and no linear coefficient describes it.", "The remaining notes are on the crystal's structure and ground state.", "Its volume ends 9% smaller than in the measured structure from which it began. The calculation leaves out thermal and zero-point expansion."]}, "run_times": {"this_property": ["r²SCAN single point, 2 runs (68 atoms): 7 s (3×3×3 k-mesh) and 28 s (72 k-points) on 16 vCPUs.", "r²SCAN single point with band energies, 3 runs (68 atoms, 3×3×3 k-mesh): from 13 s (bands at 10 k-points) to 29 s (bands at 54 k-points) on 16 vCPUs, summing to 60 s.", "r²SCAN+SOC single point with band energies (68 atoms, 3×3×3 k-mesh, with a search for the band edges over many further k-points): 90 s on 16 vCPUs (AMD EPYC).", "Together these used 49 vCPU-minutes."]}}